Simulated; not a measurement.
{"formula": "CdGa2Cl8", "space_group": "C2/m", "property": "band gap", "method": {"name": "HSE06, without phonons or spin–orbit coupling, but for the values that name the coupling", "program": "dft"}, "values": {"band_gap_eV": 5.18, "gap_type": "direct", "valence_top_at": "Γ", "conduction_bottom_at": "Γ", "least_direct_gap_eV": 5.18, "band_gap_with_spin_orbit_eV": 5.17}, "structure": {"cell": {"a": 12.774, "b": 7.568, "c": 6.077, "beta": 95.35}, "sites": [["Cd", "2a", 0, 0, 0], ["Ga", "4i", 0.1841, 0, 0.6317], ["Cl", "4i", 0.1767, 0, 0.268], ["Cl", "4i", 0.346, 0, 0.7528], ["Cl", "8j", 0.0931, 0.2247, 0.7509]], "relaxed_in": "r²SCAN+rVV10", "starting_structure": "a calculated one from the Open Quantum Materials Database"}, "ground_state": {"method": "r²SCAN+rVV10", "program": "dft", "energy_above_hull_meV_per_atom": 9, "band_gap_eV": 4.28, "magnetic_order": "none"}, "notes_on_the_results": {"notes": ["The gap with spin–orbit coupling is HSE06's, less the 0.01 eV that the coupling takes from the gap in r²SCAN on this structure.", "The remaining notes are on the crystal's structure and ground state.", "The crystal lies 9 meV per atom above another structure of this formula, one from the Materials Project in space group Pc."], "on_the_method": {"known_error": "In our tests on ten ionic halides to which it gave 4 to 6 eV, HSE06 was 1.1 to 2.6 eV narrower than the measured band gap."}}, "run_times": {"this_property": ["HSE06 single point with band energies (11 atoms, 3×3×3 k-mesh, bands at 6 k-points): 12 s on 16 vCPUs (AMD EPYC).", "r²SCAN single point, 2 runs (11 atoms): 7 s (30 k-points) and 18 s (126 k-points) on 4 vCPUs (Intel Xeon).", "r²SCAN single point with band energies (11 atoms, 30 k-points, bands at 77 k-points): 6 s on 16 vCPUs (AMD EPYC).", "r²SCAN single point with band energies (11 atoms, 30 k-points, bands at 5 k-points): 10 s on 4 vCPUs (Intel Xeon).", "r²SCAN+SOC single point with band energies (11 atoms, 30 k-points, with a search for the band edges over many further k-points): 7 s on 16 vCPUs (AMD EPYC).", "Together these used 9.0 vCPU-minutes.", "Of these, the runs added for a study of the band edges with spin–orbit coupling (methods run: r²SCAN, r²SCAN+SOC) used 5.8 vCPU-minutes.", "A calculation may also rest on runs that weren't added for it."]}}